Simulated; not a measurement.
{"formula": "Na3Li3Fe2F12", "space_group": "Ia-3d", "property": "magnetic ordering temperature, exchange couplings and magnons", "method": {"name": "r²SCAN+U (U = 2.5 eV on Fe) fit to collinear orders' energies, with a classical Monte Carlo", "program": "The DFT code and UppASD 6.0.2", "known_error": "On oxides and fluorides with a U it was mostly too low, and came within a quarter of the measured ordering temperature for 7 of 9 in our first test but only 1 of 11 in a second, where it gave 0.1 to 2 times the measured one, and it was far too high for a ferromagnetic iodide."}, "notes": ["These values belong to the calculated collinear order, which may well not be the real one, and another order would have others.", "The couplings are from the energies of collinear orders, with the relaxed crystal held. 9 runs were made, in cells of up to 160 atoms. The k-meshes have 8 to 27 points.", "The Curie–Weiss temperature is much rougher than an ordering temperature, and can have the wrong sign where couplings compete.", "A coupling's neighbours are the number of such pairs that an atom of its first site has, on average.", "With the same couplings, quantum spins S would have mean-field and Curie–Weiss temperatures (S + 1)/S times as large as these classical ones.", "With a U the couplings and magnons may still be too strong. Classical spins order too low, which can hide that in the temperature.", "The remaining notes are on the crystal's structure and ground state.", "In our tests on five chlorides and bromides, the gap in r²SCAN with a U was up to 1.5 eV too narrow. We have tested no fluoride, whose gap may be several eV too narrow.", "r²SCAN+U can choose the wrong magnetic order, or give one to a crystal that really has none."], "caution": "The crystal's structure or ground state is in some doubt; see the notes after the results.", "structure": {"cell": {"a": 12.309}, "sites": [["Na", "24c", 0.125, 0, 0.25], ["Li", "24d", 0.375, 0, 0.25], ["Fe", "16a", 0, 0, 0], ["F", "96h", 0.0303, 0.0505, 0.6464]], "relaxed_in": "r²SCAN+U (U = 2.5 eV on Fe)", "starting_structure": "a measured one from the Crystallography Open Database"}, "values": {"neel_temperature_K": 1.5, "mean_field_temperature_K": 3.2, "curie_weiss_temperature_K": -2.8, "model_keeps_the_order": true, "magnon_bandwidth_meV": 0.4, "fastest_magnon_speed_km_per_s": 0.17, "mean_spins_with_what_they_induce_μB": {"Fe": 5.0}, "chief_couplings": [{"pair": "Fe–Fe", "distance_Å": 5.33, "neighbours": 2, "spins": "opposed", "J_meV": -0.33}, {"pair": "Fe–Fe", "distance_Å": 5.33, "neighbours": 6, "spins": "33% opposed", "J_meV": 0.04}, {"pair": "Fe–Fe", "distance_Å": 6.15, "neighbours": 6, "spins": "67% opposed", "J_meV": -0.05}, {"pair": "Fe–Fe", "distance_Å": 8.7, "neighbours": 12, "spins": "67% opposed", "J_meV": 0.0}]}, "ground_state": {"method": "r²SCAN+U", "program": "dft", "energy_above_hull_meV_per_atom": 0, "magnetic_order": "antiferromagnetic", "kind_of_order_is_decided_in_this_method": false}, "notes_on_the_results": {"notes": ["They are fitted to E = −Σ J e·e over pairs of unit vectors, so a positive J favours parallel spins. There are 4 couplings, out to 8.7 Å, which take in those of longer bonds. The fit misses the energies by 0.00 meV per spin, where those energies span 0.78 meV per spin.", "All of one atom's couplings add up to: Fe +0.83 meV. In such a sum each counts as positive where it favours this order. In the model, parallel spins lie 0.78 meV per spin above this order, with the structure held.", "In the model this order is stable against every small turn, so no spiral, canting or other order lies lower.", "The magnons are from linear spin-wave theory without anisotropy. The lowest branch's long waves travel at up to 0.14 km/s. Another branch, with little or no gap, reaches 0.17 km/s, by the same theory in our own scripts. The second is taken as the magnons' speed.", "The remaining notes are on the crystal's structure and ground state.", "The magnetic order is undecided, since the lowest states are too close to rank with confidence.", "The gap depends on the order: in r²SCAN+U and on the same k-points, another state, with a net moment of 2.5 μB per formula unit, has a gap that is 0.09 eV narrower."]}, "run_times": {"this_property": ["r²SCAN+U single point, 9 runs (spin-polarised): from 10 s (80 atoms, 3×3×3 k-mesh) to 2.5 min (160 atoms, 2×2×2 k-mesh) on 16 vCPUs, summing to 6.0 min.", "UppASD, classical Heisenberg Monte Carlo temperature scan with the model's ground state and spin waves (8 spins and 104 couplings per cell, supercells of some thousands of spins): 18 s on 16 vCPUs (Intel Xeon).", "Together these used 1.7 vCPU-hours."]}}